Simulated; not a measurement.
{"formula": "CsGd2Ag3Te5", "space_group": "Cmcm", "property": "refractive index and optical absorption", "method": {"name": "r²SCAN+rVV10 by independent particles, moved to HSE06's gap, without excitons, local fields, phonons or spin–orbit coupling", "program": "dft", "known_error": "We have no test on magnets, and in our tests on 54 other crystals with direct gaps over 1.2 eV, it missed the refractive index measured below the gap by 3% on average."}, "notes": ["In a magnet one shift for all transitions is crude, and those within an ion's own shell, which colour many such crystals, are missing. If p, d or f levels of Te form a band edge, spin–orbit coupling mixes them, which can brighten a weak or forbidden transition, though not one that parity forbids, and can shrink the spread between polarisations. r²SCAN+rVV10 misplaces the f levels of Gd, so the transitions from or to them are unreliable.", "The onsets share the error of HSE06's gap. In our tests on 80 compounds of Cu or Ag, HSE06 missed the measured gap by 0.35 eV on average, and was usually too narrow.", "The remaining notes are on the crystal's structure and ground state.", "The gap in r²SCAN+rVV10 is typically 20 to 30% too narrow, by our tests.", "With spin–orbit coupling a gap in r²SCAN+rVV10 is usually too narrow, so it needn't be nearer the real one than the gap without.", "r²SCAN+rVV10 can choose the wrong magnetic order, or give one to a crystal that really has none."], "caution": "Some of these results are doubtful; see the notes after them.", "structure": {"cell": {"a": 4.556, "b": 16.175, "c": 18.611}, "sites": [["Cs", "4c", 0, 0.0573, 0.25], ["Ag", "4c", 0, 0.3407, 0.25], ["Ag", "8f", 0, 0.4169, 0.5317], ["Gd", "8f", 0, 0.1922, 0.594], ["Te", "4c", 0, 0.7442, 0.25], ["Te", "8f", 0, 0.1749, 0.0719], ["Te", "8f", 0, 0.4372, 0.1197]], "relaxed_in": "r²SCAN+rVV10", "starting_structure": "a measured one from the Crystallography Open Database"}, "values": {"refractive_index_at_long_wavelengths": 2.89, "electronic_permittivity": 8.36, "refractive_index_at_589_nm": 3.55, "refractive_index_at_589_nm_by_polarisation": {"along a": 3.47, "along b": 3.43, "along c": 3.76}, "birefringence_at_long_wavelengths": 0.166, "birefringence_at_589_nm": 0.335, "abbe_number": null, "onset_of_direct_absorption_at_1_per_μm_eV": 1.89, "onset_above_band_gap_eV": 0.28, "onset_of_direct_absorption_at_10_per_μm_eV": 2.37, "direct_absorption_at_589_nm_per_μm": 4.0, "efficiency_of_an_ideal_solar_cell_0.5_μm_thick_by_direct_absorption_percent": 21.2}, "ground_state": {"method": "r²SCAN+rVV10", "program": "dft", "energy_above_hull_meV_per_atom": 0, "magnetic_order": "antiferromagnetic"}, "notes_on_the_results": {"notes": ["Every transition is moved up by 0.39 eV, which makes the least direct gap 1.61 eV, as in HSE06. That is also its band gap.", "The transition across r²SCAN+rVV10's least direct gap is forbidden or nearly so: its Kane energy 2|p|²/m is under 0.01 eV. The first transition at that point whose mean Kane energy is 1 eV or more lies 0.49 eV higher.", "Some polarisation reaches 1 per μm at 1.83 eV, and at 2.01 eV all of them do, a spread of 0.18 eV. By axis, it is first reached at 1.83 eV along a, 1.98 eV along b and 2.01 eV along c.", "Up to 9 eV, the mean ε₂, smoothed by 0.1 eV, has a peak of 11 at 3.4 eV.", "Light of 589 nm lies above the direct gap, so the index there is the real part of a complex one, which we haven't tested and which can change fast with the wavelength. The mean index rises by 0.3881 from 656 to 486 nm, for an Abbe number of 6.6, which doesn't count, since the crystal absorbs at or near those wavelengths.", "Sunlight (AM1.5G) offers 25.1 mA/cm² above the band gap of 1.61 eV, of which a film 500 nm thick on a mirror, with no reflection at its front, absorbs 17.7. With only the radiative loss of a perfect absorber with that gap, a film's efficiency would be 21.2%.", "Spin–orbit coupling, which is left out, narrows the band gap by an estimated 0.18 eV, and may move the onsets by as much. The absorption at 589 nm could then be much stronger.", "The remaining notes are on the crystal's structure and ground state.", "The ground state's band edges weren't searched for again with spin–orbit coupling, so its gap with that may be too wide."]}, "run_times": {"this_property": ["HSE06 single point with band energies (44 atoms, 4 k-points, bands at 1 k-point, spin-polarised): 81 s on 32 vCPUs (AMD EPYC).", "PBEsol+U single point (44 atoms, 4 k-points, spin-polarised): 40 s on 4 vCPUs (AMD EPYC).", "HSE06 single point (44 atoms, 4 k-points, spin-polarised): 76 s on 32 vCPUs (AMD EPYC).", "r²SCAN+rVV10 single point with independent-particle optics (44 atoms, 48 k-points, 697 bands, k·p interpolation between the k-points, spin-polarised): 12 min on 16 vCPUs (AMD EPYC).", "r²SCAN+rVV10 single point with independent-particle optics (44 atoms, 48 k-points, 1 k-point for the optics, 166 empty bands, spin-polarised): 13 min on 16 vCPUs (AMD EPYC).", "Together these used 8.2 vCPU-hours."]}}